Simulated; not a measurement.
{"formula": "RbZn2(BO3)Cl2", "space_group": "R32", "property": "point defect", "of": {"defect": "Li on Zn's site"}, "method": {"name": "r²SCAN supercell at one k-point, searched from several starting structures in PBEsol, corrected for its size, and set against HSE06's band edges", "program": "VASP 6.6.1, with our DFT code for the band edges and the permittivity, and pydefect 0.10.1 for the correction", "known_error": "Twenty-four acceptors' levels were 0.26 eV from measured ones on average, and mostly too deep, and localised holes were up to 0.8 eV too deep; formation energies were 0.5 eV off for Schottky and Frenkel pairs, nearly all in halides, and a like calculation of neutral oxygen vacancies was 0.8 eV off."}, "notes": ["Charges from +1 to −1 were calculated, in a supercell of 54 atoms whose images lie 9.9 Å apart. There, at one mean-value k-point, away from Γ, VASP relaxed nine defect structures with PBEsol, and then, with r²SCAN, the best at each charge that the defect held. A relaxation stops, often at its first step in the second functional, once it is predicted to gain under 4 meV more in the first or 8 meV in the second, and that gain is counted. One that runs out of steps may have up to 50 meV left. The size correction (after Kumagai and Oba) uses a static permittivity of 4.5 to 5.2 by axis.", "The remaining notes are on the crystal's structure and ground state.", "The gap in r²SCAN is typically 20 to 30% too narrow, by our tests."], "caution": "Some of these results are doubtful; see the notes after them.", "structure": {"cell": {"a": 4.972, "c": 27.379}, "sites": [["Rb", "3a", 0, 0, 0], ["Zn", "6c", 0, 0, 0.1926], ["B", "3b", 0, 0, 0.5], ["O", "9e", 0.7236, 0, 0.5], ["Cl", "6c", 0, 0, 0.275]], "relaxed_in": "r²SCAN", "starting_structure": "a calculated one from the Open Quantum Materials Database"}, "values": {"host_band_gap_eV": 5.61, "stable_charges": [0, -1], "further_charges_may_be_stable": true, "transition_levels": [{"charges": "0/-1", "above_valence_band_eV": 1.75, "below_conduction_band_eV": 3.86, "kind": "hole localised at the defect"}], "formation_energy_with_fermi_level_at_valence_band_top_eV": {"0": 1.58, "-1": 3.33}, "formation_energy_with_fermi_level_in_mid_gap_eV": 0.53, "growth_for_these_energies": {"favours_the_defect": "most", "chemical_potentials_from_elements_at_0_K_eV": {"Li": -3.0, "Zn": -2.18}, "in_equilibrium_with": ["O₂ gas at 1000 K and 1 bar", "solid Rb₂ZnCl₄ from the Materials Project", "solid LiBO₂ from the Materials Project", "solid LiZnBO₃ from OQMD"]}, "unpaired_electrons": {"0": 1, "-1": 0}, "capture_of_a_carrier": {"charge_before": 0, "captures": "electron", "zero_phonon_line_eV": 3.86, "relaxation_energy_eV": 1.78, "mean_phonon_energy_meV": 54, "huang_rhys_factor": null, "classical_barrier_to_nonradiative_capture_eV": 0.61, "emission_peak_if_radiative_eV": 2.08, "emission_width_at_300_K_eV": 0.83}}, "ground_state": {"method": "r²SCAN", "program": "our DFT code", "energy_above_hull_meV_per_atom": 0, "magnetic_order": "none"}, "notes_on_the_results": {"notes": ["Aligned by the mean electrostatic potential, HSE06's valence-band top lies 0.90 eV below r²SCAN's, and its conduction-band bottom 0.34 eV above r²SCAN's, whose gap is 4.37 eV with the supercell's settings. Unless it is said below, a deep level stays put while those edges move, so its depth changes by that edge's shift.", "At the level (0/−1) the hole is localised on and around one Cl (one with 1 Li and 3 Rb neighbours). Its energy is taken from the orbital that it empties, in the distorted cell with that orbital filled, since r²SCAN would spread it out, and moves with the valence-band top from r²SCAN to HSE06. It isn't known whether the defect can turn positive, since no starting structure put a second hole into the first one's distortion.", "At a charge of −1, it has 3 O at 1.92 Å and 1 Cl at 2.37 Å, where Zn had 3 O at 1.95 Å and 1 Cl at 2.26 Å. At a charge of 0 the defect has the localised hole. 56% of its orbital is on one Cl, with 34% on one O nearby. The Cl's bond to Li, of 2.37 Å, lengthens by 0.06 Å, and its 3 bonds to Rb, of 3.21 Å, lengthen by between 0.09 and 1.06 Å. The Cl moves 1.08 Å relative to those neighbours. Of the atoms that hold it, one Cl and one O close from 3.55 to 2.50 Å.", "At a charge of 0 the defect can capture an electron from the conduction-band bottom, which frees 3.86 eV. The atoms then move, by 8.8 amu^½ Å in mass-weighted distance, and give 1.78 eV to phonons, so the emission peaks at 2.08 eV. Of that relaxation, 0.35 eV is the correction for the cell's size, mostly for the ions' polarisation beyond it. The motion and its forces are only those within the cell. By the forces that set off that motion, the phonons' mean energy is 54 meV, and so the Huang–Rhys factor is 33. That makes the band 0.73 eV wide at half its height in the cold, and 0.83 eV at 300 K. The two states' parabolas cross 0.61 eV up, which is the classical barrier to capture without light. Any error in HSE06's gap passes into these energies. Stiff modes rule the phonons' mean energy, and far softer ones the atoms' motion, so that Huang–Rhys factor can't be trusted. In our tests in GaN, this method's emission peaks were 0.15 to 0.9 eV too low.", "By this method a hole also traps itself in the perfect crystal, by 0.42 eV, so no more than the rest of its depth binds it to the defect.", "Cl₂ and O₂ are taken as no richer than at 1000 K and 1 bar, and all else is at 0 K. With the Fermi level less than 2.27 eV below the conduction-band bottom its energy is below zero, so it would form until it had pushed the Fermi level back.", "Only the nearest neighbours are listed, so longer bonds may be left out. HSE06 often makes so wide a gap too narrow, by a few tenths of an eV or, in the widest, by over 2 eV, so levels may lie further from one edge or both than is given, and one just inside the true gap may be missed. The edges' error also passes into the formation energies of charged states, and of those with a shallow or localised carrier."]}, "run_times": {"this_property": ["Our DFT code, r²SCAN single point (9 atoms, 49 k-points): 8 s on 4 vCPUs (AMD EPYC).", "Our DFT code, HSE06 single point with band energies (9 atoms, 32 k-points, bands at 1 k-point): 23 s on 16 vCPUs (AMD EPYC).", "Our DFT code, r²SCAN single point with band energies (9 atoms, 108 k-points, bands at 4 k-points): 10 s on 4 vCPUs (AMD EPYC).", "Our DFT code, r²SCAN DFPT Γ-point phonons, permittivity and Born charges with their ground state (9 atoms, 49 k-points, further k-points of its own for the field's response): 23 s on 16 vCPUs (AMD EPYC).", "pydefect, finite-size charge corrections, 16 runs: 2 to 4 s each on 4 vCPUs (AMD EPYC), summing to 39 s.", "Its runs, timed or not, include those on the perfect crystal, and any on an element, but not those behind its hull of competing phases."]}}